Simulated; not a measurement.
{"formula": "Sc10Ga3Sb3", "space_group": "P-62m", "property": "magnetic ordering temperature, exchange couplings and magnons", "method": {"name": "r²SCAN linear response, with a classical Monte Carlo", "program": "The DFT code and UppASD 6.0.2"}, "notes": ["The spins are turned slightly, with all the electrons free to relax, and the energy is mapped on E = −Σ J e·e over pairs of unit vectors, so a positive J favours parallel spins.", "The model leaves out anisotropy, which can hold a collinear order against a small gain.", "The Curie–Weiss temperature is much rougher than an ordering temperature, and can have the wrong sign where couplings compete.", "A coupling's neighbours are the number of such pairs that an atom of its first site has, on average.", "An element's sites are numbered as they come in the structure.", "The values leave out spin–orbit coupling."], "caution": "Some of these results are doubtful; see the notes after them.", "structure": {"cell": {"a": 8.205, "c": 6.008}, "sites": [["Sc", "3f", 0.2393, 0, 0], ["Sc", "3g", 0.7636, 0, 0.5], ["Sc", "4h", "1/3", "2/3", 0.238], ["Ga", "3f", 0.6086, 0, 0], ["Sb", "3g", 0.3977, 0, 0.5]], "relaxed_in": "r²SCAN", "starting_structure": "a calculated one, made by putting other elements into a structure from the Materials Project or the Crystallography Open Database and relaxing it with the learned potential PET-OMat"}, "values": {"curie_temperature_K": null, "mean_field_temperature_K": null, "curie_weiss_temperature_K": 19, "model_keeps_the_order": false, "magnon_bandwidth_meV": null, "mean_spins_with_what_they_induce_μB": {"Sc2": 0.28}, "chief_couplings": [{"pair": "Sc2–Sc2", "distance_Å": 3.36, "neighbours": 2, "J_meV": 1.37}, {"pair": "Sc2–Sc2", "distance_Å": 5.56, "neighbours": 4, "J_meV": 0.69}, {"pair": "Sc2–Sc2", "distance_Å": 6.01, "neighbours": 2, "J_meV": 0.29}, {"pair": "Sc2–Sc2", "distance_Å": 6.88, "neighbours": 4, "J_meV": 0.05}, {"pair": "Sc2–Sc2", "distance_Å": 8.21, "neighbours": 2, "J_meV": -0.44}, {"pair": "Sc2–Sc2", "distance_Å": 8.21, "neighbours": 4, "J_meV": 0.1}, {"pair": "Sc2–Sc2", "distance_Å": 11.24, "neighbours": 4, "J_meV": -0.11}]}, "ground_state": {"method": "r²SCAN", "program": "dft", "energy_above_hull_meV_per_atom": 0, "magnetic_order": "ferromagnetic", "kind_of_order_is_decided_in_this_method": false}, "notes_on_the_results": {"notes": ["No d or f shell in it has a moment of over 0.25 μB, so the model takes the atoms with the largest moments for its spins. Such moments needn't act as rigid spins, so its temperatures may be far off.", "In this calculation it is a metal.", "All of one atom's couplings add up to: Sc2 +4.98 meV. The model fades them out between 12 and 24 Å, and each sum is of the faded ones, though the chief couplings are given whole.", "Cooled in UppASD, the model ends in a spiral with a period of about 43 Å, 0.05 meV per spin below this order. That gain is 2.0% of the cooled state's energy. In that state the Sc2–Sc2 pairs at 5.56 Å that are parallel in this order have a mean cosine of +0.86, and the Sc2–Sc2 pairs at 8.21 Å that are parallel in this order have a mean cosine of +0.68.", "In a classical Monte Carlo (UppASD) the cooled state orders at 8.3 K, against 20 K in mean field. Since that state isn't the collinear order that was calculated, neither of its temperatures is given as a value. Couplings from small turns may not hold so far from the calculated order, so they suggest only that turning some spins would lower it. Moments this small change their size as they turn, which the model leaves out, so the temperatures may be wrong by a factor of two or more.", "The response is on a k-mesh of 288 points, with a smearing of 0.1 eV.", "A metal's distant couplings converge slowly. In our test on 142 metals of up to 16 atoms, by the force theorem, a k-mesh 1.5 times as fine, with the couplings faded out by 36 Å, changed the mean-field temperature by a median 1%. It changed those stiffnesses and magnon speeds that we would give as values by a median 3%, and one in ten by over 14%, and it reversed the order's stability against small turns in 9 of the metals.", "The remaining notes are on the crystal's structure and ground state.", "The magnetic order is undecided, since the lowest states are too close to rank with confidence. DFT often gives a metal weak moments that the real one lacks, so this one's may not be real."]}, "run_times": {"this_property": ["r²SCAN single point (16 atoms, 80 k-points, spin-polarised, light settings): 36 s on 4 vCPUs (AMD EPYC).", "r²SCAN single point with exchange couplings (16 atoms, 288 k-points, spin-polarised): 14 min on 60 vCPUs (Intel Xeon).", "UppASD, classical Heisenberg Monte Carlo temperature scan with the model's ground state (3 spins and 705 couplings per cell, supercells of some thousands of spins): 7.2 min on 2 vCPUs (AMD EPYC).", "Together these used 14 vCPU-hours."]}}